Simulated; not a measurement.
{"formula": "MnFeAl2", "space_group": "Pmm2", "property": "electric field gradients and quadrupole couplings", "method": {"name": "r²SCAN", "program": "dft", "known_error": "In our tests on 74 crystals, none a known magnet or with a U, 83 quadrupole couplings lay typically 10% from the measured ones, but small ones can be far off, and in four salts with nearly degenerate d orbitals Fe's Mössbauer splittings were mostly 1.6 to 3 times too large."}, "notes": ["The gradients are for atoms at rest. Vzz is the tensor's principal value of largest size. A coupling is the size of eQVzz/h, for the isotope's tabulated quadrupole moment Q (Stone, IAEA, INDC(NDS)-0833, 2021). A site's number counts its element's sites in the structure's order.", "The gradients are those of the magnetic state, whose order, uneven filling of the orbitals or slight distortion can give a site a gradient or an asymmetry that the structure's symmetry forbids. Where it makes a site's atoms differ, the largest is given. An NQR line leaves out the hyperfine field of that order, which would split it.", "The remaining notes are on the crystal's structure and ground state.", "r²SCAN puts the magnetic metals Cr, Fe and Co too low in energy beside many of their compounds, so one that has been made can seem unstable, most of all where that element is among its competing phases.", "r²SCAN can give a metal moments that are too large, or that the real one lacks, and can choose the wrong order."], "caution": "Some of these results are doubtful; see the notes after them.", "structure": {"cell": {"a": 2.724, "b": 4.297, "c": 4.558}, "sites": [["Mn", "1a", 0, 0, 0], ["Fe", "1b", 0, 0.5, 0.3388], ["Al", "1c", 0.5, 0, 0.4896], ["Al", "1d", 0.5, 0.5, 0.8537]], "relaxed_in": "r²SCAN", "starting_structure": "a calculated one from the Alexandria database"}, "values": {"sites": {"Mn": {"Vzz_1e21_V_per_m2": 2.04, "asymmetry": 0.94, "isotope": "55Mn", "quadrupole_coupling_size_MHz": 16.3, "highest_NQR_line_MHz": 4.35}, "Fe": {"Vzz_1e21_V_per_m2": -3.4, "asymmetry": 0.48}, "Al1": {"Vzz_1e21_V_per_m2": 0.48, "asymmetry": 0.11, "Vzz_axis": "along a (towards a neighbouring Al)", "isotope": "27Al", "quadrupole_coupling_size_MHz": 1.72, "highest_NQR_line_MHz": 0.514}, "Al2": {"Vzz_1e21_V_per_m2": -0.39, "asymmetry": 0.89, "Vzz_axis": "along b", "isotope": "27Al", "quadrupole_coupling_size_MHz": 1.37, "highest_NQR_line_MHz": 0.369}}}, "ground_state": {"method": "r²SCAN", "program": "dft", "energy_above_hull_meV_per_atom": 33, "magnetic_order": "antiferromagnetic"}, "notes_on_the_results": {"notes": ["By Löwdin's projections, Al1's p orbital along the axis of Vzz holds 0.81 electrons, and the two across it 0.88 each on average; Al2's p orbital along the axis of Vzz holds 0.86 electrons, and the two across it 0.85 each on average. These counts move charge from anions to cations, so they compare only between sites with like neighbours, and to about 0.03 electron. In our tests an imbalance of under 0.2 electron followed the gradient poorly.", "At Mn and Fe, a coarser mesh of k-points may change the gradient by up to a quarter, or by 0.04 × 10²¹ V/m² where it is small.", "Where the asymmetry is near 1, Vzz's sign and axis say little.", "The remaining notes are on the crystal's structure and ground state.", "The crystal lies 33 meV per atom above another structure of this formula, one from our own calculations in space group I4/mmm."]}, "run_times": {"this_property": ["r²SCAN single point with electric field gradients, 2 runs (8 atoms, spin-polarised): 53 s (1,700 k-points) and 69 s (3,780 k-points) on 16 vCPUs (Intel Xeon).", "r²SCAN single point (8 atoms, 832 k-points, spin-polarised): 23 s on 16 vCPUs (Intel Xeon).", "Together these used 39 vCPU-minutes."]}}